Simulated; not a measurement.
{"formula": "MgAg2In", "space_group": "Fm-3m", "property": "vacancy", "of": {"defect": "In vacancy", "ends_as": "Ag on In's site beside a vacancy of Ag", "charge": 0}, "method": {"name": "r²SCAN supercell, relaxed in a fixed cell", "program": "dft", "known_error": "In 25 pure metals the vacancy's energy was 0.3 eV from the measured one on average and up to 1.1 eV off; no alloy or metallic compound was checked, and of magnetic compounds only two oxides, whose O vacancies were 0.3 and 0.9 eV too high."}, "notes": ["It is in a supercell of 48 atoms that repeats every 9.5 Å.", "In the compound the chemical potential of In is at most its element's, and wherever it is lower, the vacancy costs less by as much."], "caution": "Some of these results are doubtful; see the notes after them.", "structure": {"cell": {"a": 6.69}, "sites": [["Mg", "4a", 0, 0, 0], ["Ag", "8c", 0.25, 0.25, 0.25], ["In", "4b", 0.5, 0.5, 0.5]], "relaxed_in": "r²SCAN", "starting_structure": "a calculated one from the Materials Project"}, "values": {"formation_energy_with_its_atom_put_in_its_element_eV": 0.3, "the_same_with_no_atom_moved_eV": 1.21, "element_as": "tetragonal In (space group I4/mmm)", "change_of_net_moment_muB": 0.0}, "ground_state": {"method": "r²SCAN", "program": "dft", "energy_above_hull_meV_per_atom": 0, "magnetic_order": "none"}, "notes_on_the_results": {"notes": ["The energy with no atom moved is rough, since it adds the gain by relaxing as found on the relaxation's coarser k-points.", "Relaxing moves the nearest atoms: 8 Ag by between 2.83 Å inwards and 0.01 Å outwards; 6 Mg by 0.02 to 0.17 Å inwards. One Ag atom moves into the empty site and leaves its own, so the defect is an antisite beside a vacancy of Ag. The distances that shorten by 0.4 Å or more, to under 3.6 Å, are 3 Ag–Ag from 4.73 to 2.86 Å, 3 Ag–Ag from 3.35 to 2.88 Å, 1 Ag–Ag from 5.79 to 2.94 Å and 3 Ag–Mg from 5.55 to 3.35 Å.", "The final run's finer k-points lowered the vacancy's energy by 0.17 eV, which is included. One Ag lies 7.3 Å away, about as far as the supercell reaches, yet its bond to one Ag, which is 5.5 Å from the defect, goes from 3.35 to 3.50 Å. So the distortion may be that of the defect and its copies together, and a lone one's may differ. A learned potential (PET-OMat) gave DFT its first guess. It also pushed the atoms around this vacancy to look for other minima, and the lowest that it reached in that way led DFT to the form that counts. Such a search can miss a still lower one. Also relaxed: the same site from its first guess, 0.54 eV higher (its largest move is Ag's 0.30 Å). That comparison is only on the relaxation's coarser k-points."]}, "run_times": {"this_property": ["The learned potential PET-OMat, relaxations of a supercell with a vacancy (47 atoms, 1 defect position): 23 s on 16 vCPUs (Intel Xeon).", "r²SCAN relaxation in a fixed cell, 3 runs (18 k-points, 4 steps): from 29 s to 58 s (both of those: 47 atoms) on 16 vCPUs (AMD EPYC), summing to 2.2 min.", "r²SCAN single point, 6 runs (47 atoms): from 21 s (18 k-points) to 2.9 min (144 k-points) on 16 vCPUs, summing to 6.8 min.", "r²SCAN single point, 2 runs (4 atoms): 5 s (6×6×6 k-mesh) and 7 s (12×12×12 k-mesh) on 4 vCPUs (AMD EPYC).", "Together these used 2.5 vCPU-hours.", "Its runs, timed or not, include those on the perfect crystal, but not any shared ones behind its element's energy."]}}